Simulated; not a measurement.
{"formula": "ZrCuGeP", "space_group": "P4/nmm", "property": "optical response and colour of a metal", "method": {"name": "r²SCAN", "program": "dft", "known_error": "In our tests on 21 metals, its reflectance near 633 nm missed the measured one by 4 percentage points in the median, but by 19 to 28 in copper, TiN and AuAl₂, and in an earlier test by 38 in VN."}, "notes": ["The spectrum is that of independent particles, without local fields or spin–orbit coupling. The free electrons' damping isn't calculated, but taken as 0.1 eV. The transitions between bands are smeared by 0.1 eV, and their lifetimes, which would smooth peaks and dips, are left out.", "A reflectance is a flat surface's at normal incidence, and the colour is that of its mirror reflection in daylight. They and ε are means over polarisations. The film is free-standing and has that mean ε, and the sunlight is AM1.5G. The sphere is far smaller than the wavelength, and a value for a range is a mean over photon energy.", "r²SCAN puts the filled d bands of Cu too high, so any transitions from them begin too low, in a true metal by some tenths of an eV.", "The lowest plasmon is taken as the first energy at which ε₁ rises through zero with an ε₂ under 2, or under 5 if that zero is sharp. The strongest peak of energy loss can lie far higher. Over 8 eV ε₁ often grazes zero, so the plasmon can be many eV wide, and another zero could have counted. Its energy hasn't been tested against measurement."], "values": {"unscreened_plasma_energy_of_free_electrons_eV": 2.96, "least_unscreened_plasma_energy_over_polarisations_eV": 1.86, "polarisation_of_plasmon_and_onset": "across c", "lowest_plasmon_eV": 18.34, "interband_onset_eV": null, "reflectance_percent": {"450 nm": 46, "550 nm": 48, "633 nm": 50, "650 nm": 50}, "permittivity_at_633_nm": {"ε1": 7.1, "ε2": 20}, "interband_ε2": {"0.5 eV": 49, "0.75 eV": 38, "1 eV": 30, "1.25 eV": 21, "1.5 eV": 21, "2 eV": 20, "3 eV": 17, "5 eV": 11}, "colour_CIELAB": {"L*": 75, "a*": -1, "b*": 2, "C*": 2}, "sunlight_absorbed_by_an_opaque_piece_percent": 47, "daylight_through_a_10_nm_film_percent": 23, "width_of_hyperbolic_range_eV": 0.0, "absorption_of_a_small_sphere_in_water_um2_per_um3": {"400 to 700 nm": 11, "700 to 1350 nm": 4.6}, "mean_interband_ε2_from_800_to_2500_nm": 31}, "structure": {"origin_choice": 2, "cell": {"a": 3.636, "c": 9.502}, "sites": [["Zr", "2c", 0.25, 0.25, 0.2665], ["Cu", "2a", 0.75, 0.25, 0], ["Ge", "2b", 0.75, 0.25, 0.5], ["P", "2c", 0.25, 0.25, 0.8331]], "relaxed_in": "r²SCAN", "starting_structure": "a calculated one from the Alexandria database"}, "ground_state": {"method": "r²SCAN", "program": "dft", "energy_above_hull_meV_per_atom": 22, "magnetic_order": "none"}, "notes_on_the_results": {"notes": ["The free electrons' plasma energy is 2.96 eV (3.4 across c and 1.9 along c). The plasmon is given for light polarised across c, where the crystal conducts best. That polarisation's ε₁ first rises through zero at 1.30 eV, but with an ε₂ of 23 that is too damped to count as a plasmon. The lowest zero that is sharp, or has little loss, is the plasmon at 18.34 eV.", "For light polarised across c, the ε₂ of the transitions between bands is already over 1 at 0.3 eV, the lowest energy that is looked at, so no onset is given. A clear window, in which it stays under 1 just above the plasmon, is looked for only where the plasmon lies under 5 eV.", "At 633 nm, depending on the polarisation, it reflects 49% across c and 52% along c, a contrast of 3 points.", "The absorption of a small sphere of it in water has no strong, clear peak between 0.5 and 5 eV, but rises to 48 μm² per μm³ by 5 eV. The sphere's plasmon needs ε₁ near −3.5 and a small ε₂.", "From 0.3 eV, the lowest energy that is looked at, to 1.29 eV, ε₁ is negative for one polarisation and positive for another, and that is the widest of several such stretches. But to count as hyperbolic it has to be larger in size than ε₂ in both, and no such range is 0.05 eV wide. Within that stretch it comes nearest at 0.31 eV, where ε is −35 + 102i across c and 7.9 + 24i along c."]}, "run_times": {"this_property": ["r²SCAN single point with independent-particle optics (8 atoms, 432 k-points, 100 bands, k·p interpolation between the k-points): 45 s on 4 vCPUs (AMD EPYC)."]}}